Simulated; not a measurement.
{"formula": "C2H3KS3", "space_group": "P2_1/c", "property": "surface energy and band edges", "of": {"face": "(0 0 1)", "termination": "S, with H at 0.60 Å beneath it as cut"}, "method": {"name": "r²SCAN+rVV10 on a slab, with HSE06 for the band edges that are marked so", "program": "dft", "known_error": "In our tests on ten faces, ionisation energies were on average 0.4 eV off in HSE06 and 0.8 in r²SCAN, and up to 1.1 and 1.7 too low (MgO), and seven faces' affinities 0.3 and 0.4 eV off on average, and up to 0.9 and 1.2; the surface energy is untested."}, "notes": ["Layers, chains or molecules can stay where the learned potential left them, with forces under the limit, so the outer atoms' moves are unsure.", "The cut breaks 8.1 K–S (3.23 to 3.27 Å) bonds per nm², for the two new faces together.", "The slab is bare and stoichiometric. A learned potential (PET-OMat) chose its cut and starting positions, from which r²SCAN+rVV10 relaxed it, with its middle held. A reconstruction may have been missed.", "The remaining notes are on the crystal's structure and ground state.", "The gap in r²SCAN+rVV10 is typically 20 to 30% too narrow, by our tests."], "values": {"surface_energy_J_per_m2": 0.19, "ionisation_energy_eV": 5.52, "electron_affinity_eV": 3.05, "ionisation_energy_hse06_eV": 6.0, "electron_affinity_hse06_eV": 2.73, "gap_at_face_eV": 2.47, "tensile_surface_stress_averaged_over_directions_N_per_m": 0.1, "outer_atoms_move_out_from_slab_middle_A": {"S": -0.26}}, "structure": {"cell": {"a": 7.552, "b": 6.519, "c": 12.718, "beta": 91.39}, "sites": [["K", "4e", 0.0022, 0.1793, 0.1181], ["C", "4e", 0.2067, 0.1964, 0.3835], ["C", "4e", 0.4541, 0.5388, 0.1656], ["H", "4e", 0.3879, 0.0315, 0.7319], ["H", "4e", 0.4165, 0.0383, 0.5923], ["H", "4e", 0.4216, 0.7014, 0.1603], ["S", "4e", 0.0189, 0.679, 0.1285], ["S", "4e", 0.3122, 0.0096, 0.3078], ["S", "4e", 0.3205, 0.1297, 0.9548]], "relaxed_in": "r²SCAN+rVV10", "starting_structure": "a measured one from the Crystallography Open Database", "slab": {"atoms": 72, "thickness_A": 25.4, "surface_cell": {"a": 6.52, "b": 7.55, "gamma": 90.0}}}, "ground_state": {"method": "r²SCAN+rVV10", "program": "dft", "energy_above_hull_meV_per_atom": 99, "magnetic_order": "none"}, "notes_on_the_results": {"notes": ["Another cut of this face gives 0.17 J/m²."]}, "run_times": {"this_property": ["The learned potential PET-OMat, first guess at the structure, which DFT may not use (36 atoms): 13 s on 4 vCPUs (AMD EPYC).", "The learned potential PET-OMat, screening and relaxations of candidate slabs, 4 runs: from 3.2 min (at most 128 atoms, 1 face) to 22 min (at most 128 atoms, 12 faces) on 16 vCPUs (AMD EPYC), summing to 44 min.", "r²SCAN+rVV10 relaxation in a fixed cell, 9 runs (cell with vacuum): from 30 s (72 atoms, 9 k-points, 5 steps) to 2.3 min (108 atoms, 6 k-points, 12 steps) on 16 vCPUs (AMD EPYC), summing to 9.4 min.", "r²SCAN+rVV10 single point, 15 runs: from 9 s (36 atoms, 24 k-points) to 50 s (108 atoms, 8 k-points, cell with vacuum) on 16 vCPUs (AMD EPYC), summing to 4.9 min.", "r²SCAN+rVV10 single point (36 atoms, 4 k-points, cell with vacuum): 22 s on 4 vCPUs (AMD EPYC).", "r²SCAN+rVV10 single point with band energies, 5 runs: from 6 s (36 atoms, 18 k-points, bands at 1 k-point) to 79 s (108 atoms, 8 k-points, bands at 14 k-points, cell with vacuum) on 16 vCPUs (AMD EPYC), summing to 3.9 min.", "HSE06 single point with band energies (36 atoms, 18 k-points, bands at 4 k-points): 33 s on 32 vCPUs (AMD EPYC).", "HSE06 single point, 4 runs (cell with vacuum): from 23 s (36 atoms, 4 k-points) to 60 s (72 atoms, 2 k-points) on 16 vCPUs (AMD EPYC), summing to 2.5 min.", "Together these used 18 vCPU-hours.", "These runs were for 5 cuts of its faces together."]}}